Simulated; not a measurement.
{"material": "amorphous SiO₂/largely crystalline HfO₂ with an oxide layer of 75% Li and 25% Y", "family": "dipole layers between amorphous silica and largely crystalline hafnia", "design": {"dopant": "Y", "codopant": "Li", "share": 75}, "added_cations_1e14_per_cm2": {"Li": 5.44, "Y": 1.81}, "method": "Learned potentials made this structure. NEP89 quenched the two films, and PET-MAD relaxed them, and then, with every mass set to 25 u, melted the middle of the stack at 5000 K, held it at 3200 K for 4.5 ps, cooled it to 1400 K in 9 ps and then to 100 K, and relaxed it. r²SCAN at 500 eV (PAW, Γ point, dipole correction) then relaxed it for up to 12 steps, towards 0.12 eV/Å. Atoms tagged 0 stayed where the potentials put them, and those tagged 2 moved as one body. The undoped stacks' and crystalline oxides' values were calculated beforehand in the DFT code, with the same PAW files. A threshold shift is the vacuum step of a blank, which is the same stack with a layer of HfO₂, less this stack's.", "check_against_measurements": "This method missed its check: for six elements, differences between mean shifts were 0.32 V off, where 0.25 was allowed and predicting no change gives 0.44. That supports a large change's direction, and not its size. The other quantities are unchecked. No measured shift was compared for Li. Measured with Y alone, in other stacks: −0.14 V for 0.1 nm of its oxide, and −0.22 V for 0.7 nm (Zheng et al., IEEE Transactions on Electron Devices, 2022).", "limits": "There is no silicon channel, gate metal or fixed charge, and the layer was put at the interface by hand. The potentials have no explicit long-range electrostatics. PET-MAD's energies favour large dipoles more than r²SCAN's do, so it probably exaggerates differences between layers. The slab's free faces can set its gap. The melt's height is fixed by an assumed volume for each oxide, which the added thickness mostly repeats.", "note": "This is one small glass. Its step scatters from glass to glass by 0.6 to 1.2 V, depending on the layer, so only the mean of many is a prediction. A state's shares are as the DFT code divides it among the atoms, and another division would give other shares.", "zero_of_the_shifts": "The blank only adds HfO₂ to HfO₂, which should shift nothing, yet its vacuum step lies 0.26 ± 0.05 V from that of the stack with no layer, for an unknown cause. So the zero of these shifts is unsure by about that much, and those from the blank were mostly more negative than the measured ones.", "threshold_shift_of_all_cells_V": {"mean": -0.751, "standard_error": 0.082, "cells": 127, "mean_from_the_stack_with_no_layer": -0.49}, "r2SCAN": {"vacuum_step_hafnia_less_silica_eV": -0.037, "slab_gap_eV": 4.242, "highest_filled_state_shares": {"O": 0.95, "Si": 0.0, "Hf": 0.04, "Li": 0.0, "Y": 0.0}, "lowest_empty_state_shares": {"O": 0.65, "Si": 0.3, "Hf": 0.02, "Li": 0.03, "Y": 0.0}, "threshold_shift_V": -1.38, "largest_force_left_eV_per_angstrom": 0.108, "dopants": {"Li": {"effective_coordination_number": 2.71, "oxygen_bond_angstrom": 1.94, "share_of_its_oxygens_on_Si": 0.69, "share_of_its_oxygens_on_Hf": 0.69}, "Y": {"effective_coordination_number": 4.93, "oxygen_bond_angstrom": 2.252, "share_of_its_oxygens_on_Si": 0.55, "share_of_its_oxygens_on_Hf": 0.73}}, "Si_O_Si_bridges": 38, "oxygens_on_one_Si": 20, "O_O_bonds": 0}, "structure_from_the_learned_potentials": {"cell_angstrom": [10.5, 10.5, 28.0], "elements": "O O O O O O Si O O O O O Si Si O O Si O O Si O O Si Si O O O Si O Si Si O O O O O Si O O O Si O O Si Si Si O Si Si Si Si Si O O Si Si O O O O O Si O O Si O O O O O O O Hf O Hf Hf O Hf Hf Hf O Hf O O O O O O O Hf Hf O Hf Hf O O O O Hf O O O Hf O O O O Hf O O O O O Hf O O O Hf Hf Hf O Hf O O O Hf Hf O O O O O O O O O O Hf Hf O O O Hf O Li O O O Li O Y Li Li O O Li Li Y", "tags": "11011101000011110100001111110101011001101010001011111001111110011000000121112121222212212121211121221121211211122111211112222122112212222121112211111111111111", "positions_angstrom": [[7.833, 2.468, 9.272], [0.38, 1.106, 11.715], [5.738, 10.232, 6.305], [2.684, 8.092, 12.154], [3.476, 8.327, 17.068], [4.732, 1.375, 10.516], [6.43, 6.566, 7.533], [7.191, 0.025, 11.651], [1.25, 0.537, 7.418], [0.655, 1.933, 5.298], [3.642, 8.702, 6.743], [6.142, 5.999, 9.055], [3.726, 4.68, 16.268], [5.222, 6.967, 10.006], [10.068, 1.228, 9.087], [2.178, 2.802, 13.051], [0.728, 7.141, 7.934], [2.238, 1.851, 9.459], [9.621, 7.134, 5.387], [8.644, 1.46, 8.272], [10.139, 5.967, 7.692], [3.02, 0.403, 5.625], [5.923, 5.931, 17.918], [6.737, 0.7, 15.691], [3.706, 7.239, 14.464], [8.604, 2.578, 11.768], [1.2, 6.957, 14.092], [6.243, 9.201, 11.874], [0.461, 9.756, 5.192], [2.62, 6.927, 13.314], [0.999, 1.764, 8.455], [4.866, 6.0, 11.236], [2.16, 6.698, 7.282], [0.578, 7.008, 9.579], [9.652, 9.482, 12.78], [4.944, 6.432, 6.819], [1.363, 0.512, 5.802], [2.168, 2.15, 16.289], [4.581, 3.584, 12.301], [7.773, 0.113, 8.046], [3.537, 0.834, 9.662], [8.379, 9.39, 5.876], [6.307, 5.29, 13.311], [7.14, 9.61, 6.933], [4.124, 10.233, 6.682], [3.674, 7.267, 7.454], [3.9, 4.053, 14.746], [10.28, 2.947, 6.282], [9.816, 6.256, 10.44], [3.194, 9.616, 12.039], [1.335, 1.403, 12.944], [5.696, 4.775, 11.954], [6.924, 8.201, 12.948], [0.056, 8.493, 7.339], [9.87, 8.713, 5.886], [3.308, 3.955, 13.252], [9.257, 4.707, 10.078], [2.527, 0.234, 13.072], [4.203, 3.512, 17.26], [4.773, 9.763, 12.395], [6.907, 2.035, 16.658], [9.252, 5.818, 6.335], [8.962, 2.128, 6.82], [5.86, 8.376, 10.512], [8.199, 3.538, 10.546], [9.746, 4.379, 5.691], [3.961, 7.389, 9.049], [6.796, 8.162, 7.596], [7.65, 5.815, 6.741], [4.055, 0.388, 8.176], [0.745, 3.134, 7.598], [2.791, 10.083, 10.51], [5.128, 6.646, 21.278], [9.003, 6.346, 19.158], [6.932, 8.843, 18.368], [0.245, 4.646, 19.049], [5.127, 2.762, 22.751], [9.405, 5.534, 15.769], [3.377, 4.058, 22.381], [8.881, 0.838, 12.763], [1.628, 2.762, 22.753], [6.879, 9.309, 22.378], [10.378, 0.279, 20.992], [6.877, 2.808, 20.796], [5.293, 9.511, 19.103], [5.13, 8.014, 22.749], [5.127, 10.454, 22.803], [8.609, 7.324, 10.638], [3.376, 2.807, 20.796], [8.973, 7.677, 12.668], [3.378, 9.308, 22.378], [8.921, 9.297, 18.67], [6.875, 4.058, 22.381], [10.312, 7.75, 18.618], [5.148, 6.623, 19.13], [1.918, 3.886, 18.811], [3.378, 0.28, 20.989], [6.868, 7.15, 17.286], [8.626, 6.644, 21.279], [10.381, 8.059, 20.792], [1.577, 9.384, 15.467], [7.574, 5.017, 15.746], [10.378, 9.306, 22.38], [10.372, 4.205, 14.684], [3.379, 5.531, 20.992], [0.05, 7.069, 16.725], [8.605, 1.578, 19.156], [1.627, 6.644, 21.276], [5.264, 0.704, 15.014], [6.66, 4.536, 18.297], [3.388, 0.41, 17.884], [8.628, 8.013, 22.75], [8.627, 10.455, 22.808], [6.874, 2.618, 18.599], [10.298, 6.196, 11.99], [7.878, 0.818, 14.48], [10.378, 2.806, 20.799], [10.287, 0.418, 18.608], [1.994, 7.496, 15.938], [0.348, 2.636, 15.931], [8.699, 6.986, 14.502], [5.129, 1.395, 21.278], [3.379, 8.057, 20.794], [1.627, 5.204, 22.804], [5.127, 5.204, 22.805], [3.196, 2.353, 18.528], [1.628, 1.394, 21.28], [8.629, 2.763, 22.753], [5.025, 5.708, 16.503], [5.153, 1.866, 19.179], [8.624, 5.204, 22.807], [6.876, 5.53, 20.991], [1.286, 6.441, 19.173], [6.881, 8.059, 20.793], [1.627, 8.012, 22.748], [6.88, 0.282, 20.99], [1.628, 10.454, 22.806], [3.385, 9.146, 18.809], [10.377, 4.058, 22.382], [9.987, 4.038, 17.286], [1.418, 1.41, 19.223], [1.166, 9.306, 18.643], [8.63, 1.396, 21.282], [10.375, 5.53, 20.993], [0.601, 10.254, 10.52], [10.091, 0.973, 16.755], [6.746, 4.141, 10.911], [0.228, 1.382, 14.164], [0.629, 5.182, 13.263], [2.355, 5.46, 16.384], [6.426, 6.72, 14.861], [5.007, 1.449, 12.397], [6.502, 1.154, 10.152], [6.945, 9.897, 16.669], [2.642, 5.36, 12.762], [10.44, 10.176, 15.252], [6.397, 3.631, 15.728], [3.239, 0.197, 15.774]]}, "structure_after_r2SCAN": {"cell_angstrom": [10.5, 10.5, 28.0], "elements": "O O O O O O Si O O O O O Si Si O O Si O O Si O O Si Si O O O Si O Si Si O O O O O Si O O O Si O O Si Si Si O Si Si Si Si Si O O Si Si O O O O O Si O O Si O O O O O O O Hf O Hf Hf O Hf Hf Hf O Hf O O O O O O O Hf Hf O Hf Hf O O O O Hf O O O Hf O O O O Hf O O O O O Hf O O O Hf Hf Hf O Hf O O O Hf Hf O O O O O O O O O O Hf Hf O O O Hf O Li O O O Li O Y Li Li O O Li Li Y", "tags": "11011101000011110100001111110101011001101010001011111001111110011000000121112121222212212121211121221121211211122111211112222122112212222121112211111111111111", "positions_angstrom": [[7.83, 2.481, 9.259], [0.463, 1.182, 11.688], [5.738, 10.232, 6.305], [2.749, 8.129, 12.153], [3.602, 8.341, 17.074], [4.728, 1.414, 10.518], [6.43, 6.566, 7.533], [7.219, 0.085, 11.603], [1.25, 0.537, 7.418], [0.655, 1.933, 5.298], [3.642, 8.702, 6.743], [6.142, 5.999, 9.055], [3.86, 4.716, 16.246], [5.245, 7.001, 9.995], [10.059, 1.251, 9.077], [2.292, 2.843, 13.018], [0.728, 7.141, 7.934], [2.26, 1.876, 9.425], [9.621, 7.134, 5.387], [8.644, 1.46, 8.272], [10.139, 5.967, 7.692], [3.02, 0.403, 5.625], [6.081, 5.947, 17.875], [6.866, 0.696, 15.653], [3.883, 7.291, 14.421], [8.629, 2.572, 11.753], [1.348, 6.963, 14.105], [6.291, 9.253, 11.824], [0.461, 9.756, 5.192], [2.761, 6.962, 13.316], [0.999, 1.764, 8.455], [4.934, 6.055, 11.25], [2.16, 6.698, 7.282], [0.605, 6.996, 9.571], [9.749, 9.486, 12.386], [4.944, 6.432, 6.819], [1.363, 0.512, 5.802], [2.275, 2.203, 16.204], [4.714, 3.64, 12.304], [7.773, 0.113, 8.046], [3.541, 0.856, 9.658], [8.379, 9.39, 5.876], [6.466, 5.393, 13.264], [7.14, 9.61, 6.933], [4.124, 10.233, 6.682], [3.674, 7.267, 7.454], [3.995, 4.097, 14.723], [10.28, 2.947, 6.282], [9.86, 6.205, 10.414], [3.263, 9.65, 12.021], [1.423, 1.461, 12.918], [5.804, 4.844, 11.948], [7.002, 8.26, 12.881], [0.056, 8.493, 7.339], [9.87, 8.713, 5.886], [3.421, 3.998, 13.229], [9.359, 4.646, 10.052], [2.6, 0.276, 13.044], [4.314, 3.538, 17.237], [4.837, 9.795, 12.384], [7.044, 2.036, 16.616], [9.252, 5.818, 6.335], [8.962, 2.128, 6.82], [5.888, 8.422, 10.466], [8.249, 3.534, 10.523], [9.746, 4.379, 5.691], [3.961, 7.389, 9.049], [6.796, 8.162, 7.596], [7.65, 5.815, 6.741], [4.055, 0.388, 8.176], [0.745, 3.134, 7.598], [2.837, 10.088, 10.5], [5.238, 6.68, 21.244], [9.09, 6.397, 19.133], [7.031, 8.849, 18.373], [0.358, 4.677, 19.015], [5.237, 2.796, 22.718], [9.57, 5.611, 15.674], [3.487, 4.092, 22.348], [8.97, 0.844, 12.696], [1.738, 2.797, 22.72], [6.989, 9.343, 22.345], [10.488, 0.313, 20.959], [6.987, 2.842, 20.763], [5.393, 9.535, 19.083], [5.24, 8.048, 22.716], [5.237, 10.488, 22.77], [8.604, 7.216, 10.576], [3.486, 2.841, 20.763], [9.004, 7.689, 12.569], [3.488, 9.343, 22.345], [9.021, 9.342, 18.644], [6.985, 4.092, 22.348], [10.404, 7.79, 18.593], [5.301, 6.623, 19.09], [2.018, 3.907, 18.775], [3.488, 0.314, 20.956], [7.006, 7.178, 17.25], [8.736, 6.678, 21.246], [10.491, 8.093, 20.759], [1.716, 9.43, 15.436], [7.748, 5.096, 15.674], [10.488, 9.34, 22.347], [10.509, 4.246, 14.607], [3.489, 5.565, 20.958], [0.174, 7.138, 16.694], [8.719, 1.621, 19.125], [1.737, 6.678, 21.243], [5.407, 0.717, 14.946], [6.811, 4.536, 18.216], [3.5, 0.461, 17.831], [8.738, 8.047, 22.716], [8.737, 10.489, 22.775], [6.987, 2.62, 18.57], [10.347, 6.202, 11.964], [8.034, 0.734, 14.452], [10.488, 2.84, 20.766], [10.4, 0.455, 18.592], [2.112, 7.547, 15.951], [0.459, 2.696, 15.888], [8.837, 7.103, 14.444], [5.239, 1.429, 21.245], [3.489, 8.092, 20.761], [1.737, 5.238, 22.771], [5.237, 5.238, 22.772], [3.32, 2.389, 18.518], [1.738, 1.428, 21.247], [8.739, 2.798, 22.72], [5.188, 5.708, 16.458], [5.27, 1.882, 19.15], [8.734, 5.238, 22.774], [6.986, 5.564, 20.958], [1.382, 6.474, 19.138], [6.991, 8.093, 20.76], [1.737, 8.047, 22.714], [6.99, 0.316, 20.957], [1.738, 10.488, 22.773], [3.481, 9.211, 18.782], [10.487, 4.092, 22.349], [10.136, 4.134, 17.216], [1.541, 1.432, 19.191], [1.27, 9.334, 18.598], [8.74, 1.43, 21.248], [10.485, 5.565, 20.96], [0.486, 9.972, 10.914], [10.215, 1.046, 16.754], [6.833, 4.206, 10.886], [0.325, 1.402, 14.142], [0.774, 5.222, 13.197], [2.509, 5.527, 16.387], [6.546, 6.802, 14.848], [5.098, 1.444, 12.432], [6.496, 1.233, 10.158], [7.029, 9.899, 16.648], [2.766, 5.403, 12.735], [10.59, 10.275, 15.336], [6.578, 3.724, 15.84], [3.366, 0.269, 15.721]]}, "run_times": ["melt and quench of 2 cells with the learned potential PET-MAD, 64 runs (158 atoms): 1,985 to 5,179 s each on 4 vCPUs (AMD EPYC, Intel Xeon).", "r²SCAN relaxation, 127 runs (158 atoms): 90 to 595 s each on 16 vCPUs (AMD EPYC, Intel Xeon).", "HSE06 single point, 4 runs (158 atoms): 403 to 1,016 s each on 16 vCPUs (AMD EPYC, Intel Xeon)."]}